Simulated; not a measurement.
{"formula": "LaMg2Ge2", "space_group": "I4/mmm", "property": "orbital make-up of the electronic states", "method": {"name": "r²SCAN, with Löwdin's projections of the states", "program": "our DFT code", "known_error": "In our tests on 61 crystals, our DFT code and VASP agreed within 0.05 eV on a centre and 1 point on a share nine times in ten, but another choice of orbitals often changes a share by 10 to 60% of itself, and typically moves a centre by 0.1 eV, or by 0.3 for an early metal's d and 0.7 for a metal's p."}, "notes": ["Our DFT code projects the states on free atoms' orbitals, made orthogonal by Löwdin's method, and our own script averages over energy, so counts and shares are approximate.", "A shell's centre is the mean energy of the middle 80% of its filled states, over all its element's atoms, and its marks are the means around their 10% and 90% points. Its count includes its share of the bonds, so a formally empty shell has one too.", "Energies are from the Fermi level, and states are counted down to −12 eV, or −17 for La 5d, Ge 4s and Ge 4p. A shell may have gaps between its marks, so its centre is a mean and needn't be a level. Weight in a distant band can pull a mark far out, and the centre too.", "Densities of states are of both spins, and are converged to about 5%, except beside narrow peaks and in dips. Those at the Fermi level are averaged over about 0.1 eV, so beside a steep edge they take in its tail.", "The rest of the states lies in shells that aren't named, such as most elements' outer s, or in no orbital, as between the atoms. Most metals' empty p shells aren't projected on, so their neighbours' counts and shares take in part of that weight.", "The d shell of La is wide enough to take in part of the neighbours' states, so its weight in the filled states and at the Fermi level can be too high.", "The f shell of La is empty in the free atom, so its count is mixed in from other states, and its weight in the filled states and at the Fermi level depends much on the projection."], "caution": "The crystal's structure or ground state is in some doubt; see the notes after the results.", "values": {"filled_shells": {"La 5d": {"electrons_per_atom": 2.3, "centre_eV": -2.12, "lower_mark_eV": -7.3, "upper_mark_eV": -0.2}, "La 4f": {"electrons_per_atom": 0.2, "centre_eV": -1.37, "lower_mark_eV": -4.6, "upper_mark_eV": -0.1}, "Ge 4s": {"electrons_per_atom": 1.5, "centre_eV": -8.62, "lower_mark_eV": -10.0, "upper_mark_eV": -4.3}, "Ge 4p": {"electrons_per_atom": 3.6, "centre_eV": -2.59, "lower_mark_eV": -5.1, "upper_mark_eV": -0.8}}, "states_at_the_fermi_level_per_eV_per_atom": 0.44, "mean_states_per_eV_per_atom_in_ranges_from_the_fermi_level": {"−1.5 to 0 eV": 0.37, "−0.3 to 0 eV": 0.52, "0 to 0.3 eV": 0.33, "0 to 1.5 eV": 0.35}, "shares_at_the_fermi_level_percent": {"La 5d": 41, "Ge 4p": 33, "La 4f": 5, "Ge 4s": 5, "the rest": 16}, "states_at_the_fermi_level_per_eV_per_atom_of_its_element": {"La 5d": 0.9, "La 4f": 0.12, "Ge 4s": 0.058, "Ge 4p": 0.36}}, "structure": {"cell": {"a": 4.368, "c": 11.748}, "sites": [["La", "2a", 0, 0, 0], ["Mg", "4d", 0, 0.5, 0.25], ["Ge", "4e", 0, 0, 0.3907]], "relaxed_in": "r²SCAN", "starting_structure": "a calculated one from the Alexandria database"}, "ground_state": {"method": "r²SCAN", "program": "our DFT code", "energy_above_hull_meV_per_atom": 18, "magnetic_order": "none"}, "notes_on_the_results": {"notes": ["Within 1.5 eV of the Fermi level the density of states, per eV and atom and averaged over about 0.1 eV, is highest (0.63) at the upper end of that range. Within 1.5 eV of the Fermi level it is lowest (0.24) at +0.35 eV.", "The remaining notes are on the crystal's structure and ground state.", "Learned potentials relaxed some other structures of this formula and put them higher, and DFT didn't calculate them, so one may still be lower."]}, "run_times": {"this_property": ["Our DFT code, r²SCAN single point with density of states (5 atoms, 9×9×9 k-mesh, 16×16×16 k-mesh for the density of states): 33 s on 4 vCPUs (AMD EPYC)."]}}